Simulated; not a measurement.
{"material": "amorphous SiO₂/largely crystalline HfO₂ with an oxide layer of 75% Zr and 25% Ce", "family": "dipole layers between amorphous silica and largely crystalline hafnia", "design": {"dopant": "Ce", "codopant": "Zr", "share": 75}, "added_cations_1e14_per_cm2": {"Ce": 1.81, "Zr": 5.44}, "method": "Learned potentials made this structure. NEP89 quenched the two films, and PET-MAD relaxed them, and then, with every mass set to 25 u, melted the middle of the stack at 5000 K, held it at 3200 K for 4.5 ps, cooled it to 1400 K in 9 ps and then to 100 K, and relaxed it. r²SCAN at 500 eV (PAW, Γ point, dipole correction) then relaxed it for up to 12 steps, towards 0.12 eV/Å. Atoms tagged 0 stayed where the potentials put them, and those tagged 2 moved as one body. The undoped stacks' and crystalline oxides' values were calculated beforehand in the DFT code, with the same PAW files. A threshold shift is the vacuum step of a blank, which is the same stack with a layer of HfO₂, less this stack's.", "check_against_measurements": "This method missed its check: for six elements, differences between mean shifts were 0.32 V off, where 0.25 was allowed and predicting no change gives 0.44. That supports a large change's direction, and not its size. The other quantities are unchecked. No measured shift was compared for Ce. No measured shift was compared for Zr.", "limits": "There is no silicon channel, gate metal or fixed charge, and the layer was put at the interface by hand. The potentials have no explicit long-range electrostatics. PET-MAD's energies favour large dipoles more than r²SCAN's do, so it probably exaggerates differences between layers. The slab's free faces can set its gap. The melt's height is fixed by an assumed volume for each oxide, which the added thickness mostly repeats.", "note": "This is one small glass. Its step scatters from glass to glass by 0.6 to 1.2 V, depending on the layer, so only the mean of many is a prediction. A state's shares are as the DFT code divides it among the atoms, and another division would give other shares.", "zero_of_the_shifts": "The blank only adds HfO₂ to HfO₂, which should shift nothing, yet its vacuum step lies 0.26 ± 0.05 V from that of the stack with no layer, for an unknown cause. So the zero of these shifts is unsure by about that much, and those from the blank were mostly more negative than the measured ones.", "threshold_shift_of_all_cells_V": {"mean": -0.289, "standard_error": 0.06, "cells": 124, "mean_from_the_stack_with_no_layer": -0.02}, "r2SCAN": {"vacuum_step_hafnia_less_silica_eV": -2.37, "slab_gap_eV": 1.376, "highest_filled_state_shares": {"O": 0.96, "Si": 0.03, "Hf": 0.0, "Zr": 0.01, "Ce": 0.0}, "lowest_empty_state_shares": {"O": 0.04, "Si": 0.0, "Hf": 0.0, "Zr": 0.0, "Ce": 0.95}, "threshold_shift_V": 1.08, "largest_force_left_eV_per_angstrom": 0.252, "dopants": {"Ce": {"effective_coordination_number": 5.22, "oxygen_bond_angstrom": 2.251, "share_of_its_oxygens_on_Si": 0.4, "share_of_its_oxygens_on_Hf": 0.4}, "Zr": {"effective_coordination_number": 5.26, "oxygen_bond_angstrom": 2.098, "share_of_its_oxygens_on_Si": 0.12, "share_of_its_oxygens_on_Hf": 0.69}}, "Si_O_Si_bridges": 44, "oxygens_on_one_Si": 8, "O_O_bonds": 0}, "structure_from_the_learned_potentials": {"cell_angstrom": [10.5, 10.5, 29.0], "elements": "O O O Si O Si Si Si Si O O O Si O O Si O O Si O Si O O Si O Si O Si O Si O O O O O Si O O Si O Si O O O O O O Si O O O O O O O Si O Si Si Si Si O Si O O O O O Si O O O O Hf O Hf Hf O O O O O O O O O Hf Hf O O O Hf O Hf O O O O Hf O Hf O O O Hf O Hf Hf O O O O Hf Hf Hf O Hf Hf O Hf O O O Hf Hf Hf O O O Hf O Hf O O O O O O O O Hf O O O O O O O Zr Zr Ce O O Zr Ce O Zr O O Zr O O O O O O O Zr", "tags": "101001111001011111000011000010001111110101010010000100011110101101010100221221221222211121211122222122112111212212211112111122121221112121111222111111111111111111111111", "positions_angstrom": [[1.278, 6.528, 12.632], [8.64, 5.703, 7.556], [2.468, 9.874, 9.017], [5.654, 4.928, 6.747], [6.681, 10.021, 8.856], [6.02, 0.971, 9.157], [10.389, 6.078, 13.389], [2.585, 5.628, 12.106], [1.573, 4.806, 9.302], [6.353, 4.644, 8.193], [8.553, 8.902, 7.438], [0.778, 2.333, 12.385], [1.719, 0.686, 8.537], [6.569, 9.004, 14.482], [7.708, 3.292, 12.176], [10.24, 8.899, 10.931], [4.649, 0.827, 10.004], [0.328, 9.575, 12.293], [2.967, 1.622, 5.968], [2.766, 3.223, 5.657], [8.082, 9.222, 8.936], [2.188, 3.916, 8.026], [8.881, 8.055, 11.598], [1.408, 2.517, 10.919], [8.873, 7.211, 5.409], [7.969, 4.474, 8.403], [9.904, 9.843, 5.397], [2.728, 4.519, 6.611], [9.619, 5.093, 12.32], [0.227, 0.651, 5.938], [0.451, 7.987, 6.779], [4.494, 1.259, 5.475], [8.475, 4.45, 9.914], [9.347, 9.746, 9.828], [7.281, 5.917, 11.603], [2.472, 8.349, 9.414], [1.124, 1.306, 9.889], [7.546, 7.766, 9.525], [8.563, 2.838, 6.015], [3.659, 8.744, 12.966], [8.208, 5.837, 5.986], [7.049, 1.757, 10.152], [2.876, 1.287, 7.562], [5.411, 2.017, 12.19], [8.455, 3.114, 7.629], [5.592, 3.574, 5.881], [0.282, 5.05, 14.649], [9.53, 8.482, 6.225], [0.432, 0.506, 7.554], [6.58, 5.996, 5.938], [1.726, 0.815, 5.276], [0.978, 8.168, 10.16], [4.114, 5.325, 6.872], [0.811, 6.047, 8.565], [7.326, 1.817, 5.6], [7.383, 7.439, 11.089], [3.048, 2.73, 10.874], [4.077, 1.55, 11.358], [4.389, 7.861, 11.856], [1.43, 6.865, 7.313], [7.014, 1.846, 11.808], [1.761, 5.754, 6.162], [8.297, 4.639, 11.514], [0.688, 3.78, 10.166], [8.563, 4.352, 5.33], [4.04, 6.333, 12.318], [5.712, 1.647, 7.714], [3.717, 8.076, 10.389], [5.797, 2.002, 6.143], [7.701, 0.603, 12.575], [2.737, 7.598, 7.943], [9.898, 2.016, 5.634], [8.249, 3.121, 21.911], [9.723, 10.12, 23.295], [2.514, 4.327, 13.04], [9.725, 3.12, 23.295], [1.886, 8.37, 22.192], [7.07, 8.268, 20.047], [0.519, 4.868, 23.663], [2.999, 6.62, 21.907], [6.869, 4.74, 20.136], [5.72, 6.622, 21.714], [8.578, 1.371, 23.724], [3.326, 4.87, 23.722], [8.247, 6.623, 21.911], [6.27, 3.006, 18.294], [4.904, 3.092, 19.672], [9.723, 4.619, 16.403], [0.518, 8.371, 23.666], [6.681, 6.671, 18.035], [5.719, 10.12, 21.714], [3.166, 10.058, 19.623], [7.443, 1.362, 15.847], [8.339, 7.914, 18.271], [0.472, 3.119, 21.707], [5.767, 1.37, 23.67], [3.001, 3.12, 21.907], [8.578, 8.372, 23.724], [4.473, 3.119, 23.297], [1.706, 8.615, 15.074], [7.136, 1.371, 22.199], [3.325, 1.371, 23.721], [3.213, 2.914, 18.357], [9.592, 6.255, 17.658], [7.138, 4.871, 22.197], [9.762, 4.498, 19.699], [5.499, 6.713, 19.618], [10.3, 10.313, 19.518], [0.47, 10.119, 21.708], [4.355, 5.099, 19.138], [0.47, 6.621, 21.709], [8.579, 4.873, 23.723], [1.343, 3.15, 14.136], [7.134, 8.372, 22.201], [1.888, 4.868, 22.192], [1.733, 1.184, 20.059], [9.43, 1.216, 16.395], [3.165, 4.726, 17.338], [10.072, 8.141, 19.299], [4.47, 10.12, 23.298], [1.832, 8.674, 20.079], [5.041, 4.725, 16.402], [1.795, 4.847, 20.108], [8.18, 3.232, 19.466], [1.887, 1.37, 22.191], [9.723, 6.621, 23.295], [2.189, 6.628, 17.678], [5.767, 4.869, 23.668], [8.389, 10.026, 18.726], [4.47, 6.619, 23.298], [5.722, 3.119, 21.713], [6.366, 10.203, 19.475], [0.247, 0.467, 17.712], [4.624, 1.032, 19.706], [3.325, 8.37, 23.72], [4.591, 8.575, 19.507], [0.518, 1.371, 23.663], [10.266, 2.758, 15.499], [1.938, 1.22, 14.714], [9.782, 10.428, 14.986], [0.87, 3.118, 19.504], [2.998, 10.12, 21.908], [8.247, 10.121, 21.911], [5.766, 8.37, 23.673], [2.607, 3.445, 15.822], [8.648, 3.132, 17.455], [7.769, 4.835, 15.665], [2.514, 5.475, 10.461], [2.15, 9.924, 13.504], [6.532, 3.294, 16.349], [6.462, 6.832, 15.74], [2.788, 10.233, 17.688], [3.133, 0.632, 12.258], [5.869, 10.456, 15.681], [8.633, 9.322, 13.716], [7.121, 1.506, 20.145], [0.572, 6.27, 19.13], [4.562, 7.523, 16.143], [6.023, 8.103, 11.712], [2.872, 8.469, 16.541], [9.72, 1.842, 19.72], [8.029, 8.179, 16.373], [0.901, 4.276, 17.731], [4.979, 1.931, 15.89], [3.858, 10.165, 15.416], [5.918, 10.016, 17.574], [9.46, 7.228, 14.016], [3.098, 1.454, 16.346]]}, "structure_after_r2SCAN": {"cell_angstrom": [10.5, 10.5, 29.0], "elements": "O O O Si O Si Si Si Si O O O Si O O Si O O Si O Si O O Si O Si O Si O Si O O O O O Si O O Si O Si O O O O O O Si O O O O O O O Si O Si Si Si Si O Si O O O O O Si O O O O Hf O Hf Hf O O O O O O O O O Hf Hf O O O Hf O Hf O O O O Hf O Hf O O O Hf O Hf Hf O O O O Hf Hf Hf O Hf Hf O Hf O O O Hf Hf Hf O O O Hf O Hf O O O O O O O O Hf O O O O O O O Zr Zr Ce O O Zr Ce O Zr O O Zr O O O O O O O Zr", "tags": "101001111001011111000011000010001111110101010010000100011110101101010100221221221222211121211122222122112111212212211112111122121221112121111222111111111111111111111111", "positions_angstrom": [[1.356, 6.594, 12.502], [8.64, 5.703, 7.556], [2.469, 9.886, 9.041], [5.654, 4.928, 6.747], [6.681, 10.021, 8.856], [6.046, 0.981, 9.142], [10.484, 6.138, 13.264], [2.644, 5.653, 12.017], [1.6, 4.82, 9.283], [6.353, 4.644, 8.193], [8.553, 8.902, 7.438], [0.799, 2.292, 12.334], [1.719, 0.686, 8.537], [6.568, 9.129, 14.343], [7.755, 3.322, 12.163], [10.236, 8.94, 10.887], [4.688, 0.832, 10.002], [0.336, 9.639, 12.235], [2.967, 1.622, 5.968], [2.766, 3.223, 5.657], [8.082, 9.222, 8.936], [2.188, 3.916, 8.026], [8.875, 8.141, 11.587], [1.443, 2.536, 10.886], [8.873, 7.211, 5.409], [7.969, 4.474, 8.403], [9.904, 9.843, 5.397], [2.728, 4.519, 6.611], [9.704, 5.101, 12.258], [0.227, 0.651, 5.938], [0.451, 7.987, 6.779], [4.494, 1.259, 5.475], [8.485, 4.476, 9.908], [9.345, 9.787, 9.8], [7.346, 5.956, 11.647], [2.467, 8.354, 9.401], [1.124, 1.332, 9.87], [7.57, 7.76, 9.525], [8.563, 2.838, 6.015], [3.677, 8.784, 12.951], [8.208, 5.837, 5.986], [7.084, 1.782, 10.123], [2.876, 1.287, 7.562], [5.462, 2.049, 12.17], [8.455, 3.114, 7.629], [5.592, 3.574, 5.881], [0.413, 5.181, 14.551], [9.53, 8.482, 6.225], [0.432, 0.506, 7.554], [6.58, 5.996, 5.938], [1.726, 0.815, 5.276], [0.96, 8.178, 10.133], [4.114, 5.325, 6.872], [0.811, 6.047, 8.565], [7.326, 1.817, 5.6], [7.403, 7.47, 11.092], [3.083, 2.746, 10.823], [4.128, 1.595, 11.323], [4.401, 7.898, 11.838], [1.43, 6.865, 7.313], [7.068, 1.881, 11.771], [1.761, 5.754, 6.162], [8.346, 4.667, 11.501], [0.725, 3.823, 10.188], [8.563, 4.352, 5.33], [4.091, 6.358, 12.293], [5.712, 1.647, 7.714], [3.71, 8.098, 10.385], [5.797, 2.002, 6.143], [7.754, 0.638, 12.541], [2.737, 7.598, 7.943], [9.898, 2.016, 5.634], [8.499, 3.186, 21.58], [9.973, 10.185, 22.965], [2.52, 4.343, 12.922], [9.974, 3.185, 22.965], [2.135, 8.435, 21.862], [7.484, 8.493, 19.658], [0.768, 4.933, 23.333], [3.248, 6.685, 21.577], [7.197, 5.004, 19.81], [5.969, 6.687, 21.384], [8.827, 1.436, 23.394], [3.576, 4.935, 23.392], [8.497, 6.688, 21.581], [6.325, 3.144, 18.194], [4.847, 3.095, 19.434], [9.754, 4.746, 16.197], [0.768, 8.436, 23.336], [6.935, 6.888, 17.658], [5.968, 10.185, 21.384], [3.426, 9.947, 19.386], [7.453, 1.534, 15.601], [8.657, 8.166, 17.824], [0.722, 3.184, 21.377], [6.016, 1.434, 23.34], [3.25, 3.185, 21.577], [8.828, 8.437, 23.394], [4.722, 3.184, 22.967], [1.655, 8.639, 14.901], [7.386, 1.436, 21.869], [3.575, 1.436, 23.39], [3.198, 3.009, 18.203], [9.735, 6.418, 17.482], [7.387, 4.936, 21.867], [9.943, 4.512, 19.403], [5.845, 6.657, 19.27], [10.732, 10.56, 19.099], [0.719, 10.184, 21.378], [4.564, 5.163, 18.892], [0.72, 6.686, 21.378], [8.829, 4.938, 23.393], [1.334, 3.187, 14.042], [7.384, 8.436, 21.87], [2.138, 4.933, 21.862], [1.992, 1.19, 19.781], [9.424, 1.343, 16.328], [3.227, 4.809, 17.115], [10.409, 8.453, 18.853], [4.719, 10.184, 22.968], [2.187, 8.495, 19.829], [5.059, 4.797, 16.185], [1.995, 4.913, 19.771], [8.325, 3.314, 19.252], [2.136, 1.435, 21.861], [9.973, 6.686, 22.965], [2.345, 6.712, 17.445], [6.017, 4.934, 23.338], [8.942, 10.381, 17.944], [4.72, 6.684, 22.968], [5.972, 3.184, 21.383], [6.543, 10.276, 19.152], [0.761, 1.457, 17.464], [4.798, 1.026, 19.333], [3.575, 8.435, 23.39], [4.946, 8.63, 19.219], [0.768, 1.436, 23.333], [10.173, 2.914, 15.265], [1.9, 1.247, 14.627], [9.894, 10.53, 14.999], [1.006, 3.153, 19.08], [3.247, 10.185, 21.578], [8.496, 10.186, 21.581], [6.016, 8.435, 23.343], [2.622, 3.462, 15.685], [8.673, 3.243, 17.271], [7.789, 4.954, 15.511], [2.602, 5.499, 10.382], [2.124, 9.994, 13.391], [6.526, 3.384, 16.21], [6.561, 6.973, 15.443], [2.573, 10.08, 17.606], [3.194, 0.682, 12.236], [5.843, 10.649, 15.45], [8.734, 9.387, 13.726], [7.375, 1.487, 19.818], [0.781, 6.39, 18.894], [4.642, 7.538, 15.912], [6.037, 8.122, 11.701], [2.916, 8.458, 16.284], [9.898, 1.867, 19.541], [8.299, 8.263, 15.914], [0.997, 4.491, 17.447], [4.914, 1.99, 15.999], [3.824, 10.238, 15.407], [6.24, 10.002, 17.244], [9.529, 7.269, 13.862], [2.915, 1.479, 16.326]]}, "run_times": ["melt and quench of 2 cells with the learned potential PET-MAD, 64 runs (168 atoms): 2,177 to 7,781 s each on 4 vCPUs (AMD EPYC, Intel Xeon).", "r²SCAN relaxation, 128 runs (168 atoms): 385 to 3,536 s each on 16 vCPUs (AMD EPYC, Intel Xeon).", "HSE06 single point, 4 runs (168 atoms): 550 to 2,776 s each on 16 vCPUs (AMD EPYC, Intel Xeon)."]}